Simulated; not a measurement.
{"formula": "TlBr5", "space_group": "Cm", "property": "relaxed structure and formation energy", "method": {"name": "r²SCAN+rVV10", "program": "our DFT code", "known_error": "On layered crystals in our tests, it missed measured formation enthalpies by 0.08 eV per atom and volumes by 1.9% on average. Its competing phases and elements may have used any of our builds. Put on one zero, their energies agreed within 0.13 meV per atom in nine of ten, but about one magnetic run in fifty ended in another state."}, "notes": ["The values with spin–orbit coupling rest on a further run, with no atom moved. All the others leave it out. In our tests on six compounds, our DFT code and VASP differed by 0.01 eV per atom on average in the coupling's effect on the formation energy.", "The hull is built from a list of measured and predicted phases of these elements, in the same method. Most of those were relaxed by a learned potential and then loosely by DFT, which in a few left the potential's cell as it was.", "Without spin–orbit coupling, which lowers free atoms of Tl, Pb, Bi and Po, the cohesive energy is too high.", "A label such as Br1 counts that element's sites, in the structure's order.", "The formation energy is relative to hcp Tl and solid Br₂.", "The gap of a halide in r²SCAN+rVV10 is typically 25 to 35% too narrow, by our tests."], "caution": "Some of these results are doubtful; see the notes after them.", "values": {"formation_energy_eV_per_atom": -0.301, "energy_above_hull_meV_per_atom": 84, "cohesive_energy_eV_per_atom": 1.93, "band_gap_eV": 1.69, "gap_is_direct": false, "least_direct_gap_eV": 1.79, "density_g_per_cm3": 4.81, "volume_Å3_per_atom": 34.73, "magnetic_order": "none", "formation_energy_with_spin_orbit_eV_per_atom": -0.27, "band_gap_with_spin_orbit_eV": 1.66, "least_direct_gap_with_spin_orbit_eV": 1.76, "dimensions_of_bonding": 2, "is_polar": true, "nearest_neighbours_Å": {"Br–Br": 2.36, "Tl–Br": 3.29}, "neighbours": {"Tl": "9 Br at 3.29 to 3.54 Å", "Br1": "2 Br at 2.36 and 3.02 Å (169° apart) and 1 Tl at 3.39 Å", "Br2": "1 Br at 2.36 Å and 1 Tl at 3.30 Å (Br–Br–Tl 71°)", "Br3": "1 Br at 2.46 Å and 1 Tl at 3.53 Å (Br–Br–Tl 68°)", "Br4": "2 Br at 2.70 and 3.02 Å and 3 Tl (1 at 3.29 and 2 at 3.40 Å)", "Br5": "2 Br at 2.46 and 2.70 Å (178° apart) and 3 Tl (1 at 3.47 and 2 at 3.54 Å)"}, "lowest_mixture_of_other_formulas": [{"formula": "TlBr3", "space_group": "C2/m", "share_of_atoms": 0.667, "formation_energy_eV_per_atom": -0.577, "structure_is_by_analogy": true}, {"formula": "Br2", "share_of_atoms": 0.333}], "energy_above_that_mixture_meV_per_atom": 84}, "structure": {"cell": {"a": 8.118, "b": 6.378, "c": 8.971, "beta": 116.19}, "sites": [["Tl", "2a", 0, 0, 0], ["Br", "2a", -0.1457, 0, 0.3012], ["Br", "2a", 0.1779, 0, 0.4099], ["Br", "2a", 0.6111, 0, 0.6097], ["Br", "2a", 0.4422, 0, 0.1001], ["Br", "2a", 0.5248, 0, 0.8398]], "relaxed_in": "r²SCAN+rVV10", "before_relaxation": {"source": "a calculated one from the Alexandria database", "space_group": "Cm", "cell": {"a": 8.994, "b": 5.7, "c": 11.316, "beta": 107.13}, "sites": [["Tl", "2a", 0, 0, 0], ["Br", "2a", 0.1452, 0, 0.4813], ["Br", "2a", 0.2712, 0, 0.3027], ["Br", "2a", 0.3751, 0, 0.6777], ["Br", "2a", 0.3885, 0, 0.1226], ["Br", "2a", 0.6005, 0, 0.8808]]}}, "notes_on_the_results": {"notes": ["DFT reaches this structure both by itself and after a learned potential has taken the relaxation's first steps. No distortion of lower symmetry was looked for, except any that an order of spins or orbitals brings, so the crystal may be unstable against one.", "The crystal's relaxation moved far from the starting structure.", "Through its 9 Br, Tl shares edges with 6 Tl.", "The strongest bonds, judged by their lengths, form layers, and the shortest contact between those is Br–Br at 3.16 Å.", "No moments survive from a start with parallel spins.", "The band gap is indirect, from the zone-boundary point k = (1, 0, −0.5) to a point near k = (0.31, 0, −0.54). The least direct gap lies at the zone-boundary point k = (1, 0, −0.5). Here k is in the reciprocal axes of the conventional cell."]}, "run_times": {"relaxation_and_ground_state": ["The learned potential PET-MAD, first guess at the structure, which DFT may not use (6 atoms): 21 s on 4 vCPUs (AMD EPYC).", "Our DFT code, r²SCAN+rVV10 single point, 3 runs (6 atoms): from 4 s (30 k-points) to 28 s (42 k-points, spin-polarised) on 4 vCPUs, summing to 59 s.", "Our DFT code, r²SCAN+rVV10 relaxation, 5 runs (6 atoms): from 5 s (48 k-points, 2 steps) to 29 s (24 k-points, 8 steps) on 4 vCPUs, summing to 82 s.", "Our DFT code, r²SCAN+rVV10 relaxation (6 atoms, 192 k-points, 2 steps): 5 s on 16 vCPUs (AMD EPYC).", "Our DFT code, r²SCAN+rVV10 single point with band energies, 3 runs (6 atoms, 48 k-points): from 11 s (bands at 109 k-points) to 24 s (bands at 71 k-points) on 4 vCPUs, summing to 58 s.", "Our DFT code, r²SCAN+rVV10+SOC single point with band energies (6 atoms, 30 k-points, bands at 11 k-points): 8 s on 16 vCPUs (AMD EPYC).", "Together these used 18 vCPU-minutes."]}}